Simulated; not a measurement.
{"formula": "C16H13FN2O6", "space_group": "P2_1", "property": "spin–orbit splittings at the band edges", "method": {"name": "r²SCAN with spin–orbit coupling", "program": "dft", "known_error": "In our tests on 11 semiconductors with no atom heavier than tellurium, r²SCAN's split-off energies were typically 5% under the measured ones (in Carrier and Wei, arXiv:cond-mat/0403409), while its gaps are usually too narrow, and its spin splittings have had only one test against measurement (Sakano et al., arXiv:1205.3005)."}, "notes": ["The bands, and so the gap, were made self-consistent with spin–orbit coupling, with no atom moved.", "Coordinates of k are in the reciprocal axes of the conventional cell.", "The remaining notes are on the crystal's structure and ground state.", "In a crystal of molecules, the gap in r²SCAN+rVV10 was typically 35 to 45% narrower than by G₀W₀ in our tests."], "caution": "The crystal's structure or ground state is in some doubt; see the notes after the results.", "structure": {"cell": {"a": 7.194, "b": 5.486, "c": 18.371, "beta": 103.42}, "sites": [["C", "2a", -0.0212, 0, 0.137], ["C", "2a", -0.0196, 0.2031, 0.0917], ["C", "2a", 0.107, 0.6692, 0.4119], ["C", "2a", 0.1265, 0.8312, 0.1471], ["C", "2a", 0.1282, 0.2341, 0.0551], ["C", "2a", 0.1837, 0.6577, 0.3465], ["C", "2a", 0.2076, 0.643, 0.6859], ["C", "2a", 0.2813, 0.5184, 0.6287], ["C", "2a", 0.2766, 0.865, 0.1115], ["C", "2a", 0.2753, 0.0652, 0.0644], ["C", "2a", 0.3118, 0.0319, 0.4492], ["C", "2a", 0.3172, 0.816, 0.3352], ["C", "2a", 0.3479, 0.845, 0.7156], ["C", "2a", 0.3927, 0.8833, 0.7988], ["C", "2a", 0.4628, 0.6517, 0.6247], ["C", "2a", 0.4415, 0.6959, 0.1231], ["H", "2a", 0.1351, 0.8352, 0.9167], ["H", "2a", 0.0576, 0.6572, 0.6855], ["H", "2a", 0.1395, 0.4694, 0.8367], ["H", "2a", 0.1126, 0.9035, 0.5014], ["H", "2a", 0.1246, 0.6708, 0.1811], ["H", "2a", 0.1278, 0.3897, 0.0188], ["H", "2a", 0.1996, 0.4239, 0.58], ["H", "2a", 0.2685, 0.9576, 0.8157], ["H", "2a", 0.2922, 0.0134, 0.6868], ["H", "2a", 0.3797, 0.8071, 0.287], ["H", "2a", 0.3896, 0.0875, 0.0355], ["H", "2a", 0.4376, 0.7139, 0.8291], ["H", "2a", 0.4341, 0.7788, 0.5776], ["O", "2a", 0.0099, 0.0242, 0.5734], ["O", "2a", 0.293, 0.4058, 0.7005], ["O", "2a", 0.3666, 0.1932, 0.4949], ["O", "2a", 0.4418, 0.1892, 0.915], ["O", "2a", 0.4514, 0.5532, 0.1837], ["O", "2a", 0.4803, 0.2737, 0.306], ["N", "2a", 0.1743, 0.8658, 0.4574], ["N", "2a", 0.3811, -0.0013, 0.3855], ["F", "2a", 0.1158, 0.4826, 0.2968]], "relaxed_in": "r²SCAN+rVV10", "starting_structure": "a measured one from the Crystallography Open Database"}, "values": {"r²SCAN_gap_without_the_coupling_eV": 3.69, "r²SCAN_gap_with_the_coupling_eV": 3.69, "valence_top_at": "near k = (0, 0.42, 0.33)", "conduction_bottom_at": "near k = (0.17, 0.46, 0.08)", "valence_spin_splitting_meV": 0, "conduction_spin_splitting_meV": 0}, "ground_state": {"method": "r²SCAN+rVV10", "program": "dft", "energy_above_hull_meV_per_atom": 296, "magnetic_order": "none"}, "notes_on_the_results": {"notes": ["Without the coupling, neither edge is a threefold level that lies clear of the other bands, so no split-off energy is given.", "Spins at the valence edge: the band's two branches lie within 1 meV of each other. At the zone-boundary point k = (0, 0.5, 0.5) the level is fourfold, or nearly, so no one linear coefficient describes it.", "Spins at the conduction edge: the band's two branches lie within 1 meV of each other. The edge lies 0.166 Å⁻¹ from the zone-boundary point k = (0, 0.5, 0), where time reversal makes them meet, and 2.1 meV lower than the band there. That is more than the splitting, so the edge has been moved by something else, and no linear coefficient describes it.", "The remaining notes are on the crystal's structure and ground state.", "The crystal's relaxation moved far from the starting structure.", "Its volume ends 8% smaller than in the measured structure from which it began. The calculation leaves out thermal and zero-point expansion."]}, "run_times": {"this_property": ["r²SCAN single point, 2 runs (76 atoms): 24 s (18 k-points) and 69 s (60 k-points) on 16 vCPUs (Intel Xeon).", "r²SCAN single point with band energies, 3 runs (76 atoms, 18 k-points): from 18 s (bands at 8 k-points) to 58 s (bands at 41 k-points) on 16 vCPUs (Intel Xeon), summing to 2.1 min.", "r²SCAN+SOC single point with band energies (76 atoms, 18 k-points, with a search for the band edges over many further k-points): 6.9 min on 16 vCPUs (Intel Xeon).", "Together these used 2.8 vCPU-hours."]}}